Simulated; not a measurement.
{"material": "La3Pd4Si4", "space_group": "Immm (71)", "method": "Plane-wave PAW DFT in our DFT code, on a perfect, fully ordered crystal, which may really be disordered, or stable only at another pressure or temperature. The main method, r²SCAN, relaxed it at 0 K within its space group, and searched its primitive cell for a lower electronic or magnetic state. Its Fermi surface is in r²SCAN, PBEsol, LAK (the meta-GGA of Lebeda, Aschebrock and Kümmel), HSE06 and r²SCAN with spin–orbit coupling, all from that structure and any moments, with no further search. Spin–orbit coupling is left out unless it's named. The interpolated bands were cut into sheets at a row of energies, for a thermal mean at 295 K, and Chambers's formula was summed over the electrons' semiclassical orbits on them, without magnetic breakdown. Except in any section on phonons, the scattering isn't calculated. Every state is assumed to have either the same mean free path λ or the same relaxation time, whose size then cancels from the weak-field Hall coefficient. In r²SCAN, PBEsol, LAK, HSE06 and r²SCAN with spin–orbit coupling the sheets are the program's coarser ones, since the run with the usual ones failed. The Hall tensors for assumed scattering in r²SCAN, PBEsol, LAK, HSE06 and r²SCAN with spin–orbit coupling, at 295 K, and any bands' parts of them, come instead from further runs, in which our own code summed the weak-field limit of Chambers's formula over the sheets' triangles, with no orbits. Those sheets were cut at the usual accuracy, though in LAK and HSE06 without the program's optional refinement.", "definitions": "The Hall tensor R is that of E = (R B) × J, and is negative for electrons. Its mean is a third of its trace. The Hall density is 1/|eR|, from that mean, and counts the carriers only for a single round pocket. ρλ is the resistivity times an equal path, and its mean is that of the mean conductivity. The Hall mobility is the size of the mean R over the mean resistivity, so in an anisotropic metal it mixes directions. It's left out where the anisotropy is extreme, or puts it above the mobility for every choice of axes. The ballistic conductance is per area of the named plane. x lies along a, y in the plane of a and b, and z at right angles to both.", "tests": "Our tests, as shares of a Hall tensor's largest component (or of 0.5e-10 m³/C, if that is more), for assumed scattering: in the main method, finer meshes and sheets moved about 4,000 metals' tensors at 0 K by a median 0.3%, about one in 100 by over 10%, and the worst by 56%. Our own sum over the triangles stands in for the orbits where the usual sheets failed, where ρλ differs over tenfold between directions, or where the tensors at 0 and 295 K lie very far apart. In PBEsol, VASP with BoltzTraP2 repeated 131 cells of up to 8 atoms within a median 2.5% for equal paths and 5% for equal times, though a tenth were over about 20% off, and the worst 73%. The finer settings moved the mean transverse magnetoresistance at 100 T nm by a median 0.3% of itself and up to 20%, where it's over 0.001%. HSE06's k-mesh is twice as coarse as the others', and neither it nor the phonons' meshes were tested.", "lab_check": "Our Hall coefficients missed their lab check, which was fixed beforehand for equal paths. In 15 nonmagnetic compounds at room temperature, two of them silicides and none an aluminide, the main method's differed from the measured ones by a median 59%, with one sign wrong, and 5 of 14 elements' signs were wrong too. For equal times the compounds' differed by 57%, with no sign wrong. With the phonons' own scattering they differed by 39%, with no sign wrong, in the 14 that gave a value. Most of the measurements are of films or were read off figures, and three doubtful ones were left out. Other studies of three of our worst misses, which we looked for only afterwards, differ from those used by up to tenfold and lie nearer to ours, so these figures may overstate our errors up to twofold.", "doubts": ["Some of these results are doubtful; see the notes after them."], "with_the_phonons'_scattering": "Its phonons weren't calculated, so its stability is unchecked too.", "Hall_coefficient_at_295_K_for_assumed_scattering_1e-10_m3_C": {"r²SCAN": {"equal_mean_free_paths": {"field along a": 3.47, "field along b": 1.15, "field along c": -0.797, "mean": 1.27}, "equal_relaxation_times": {"field along a": 3.78, "field along b": 1.4, "field along c": -2.5, "mean": 0.891}}, "PBEsol": {"equal_mean_free_paths": {"field along a": 2.48, "field along b": 1.3, "field along c": -0.534, "mean": 1.08}, "equal_relaxation_times": {"field along a": 2.57, "field along b": 1.54, "field along c": -2.44, "mean": 0.558}}, "LAK": {"equal_mean_free_paths": {"field along a": 4.64, "field along b": 1.22, "field along c": -0.248, "mean": 1.87}, "equal_relaxation_times": {"field along a": 3.4, "field along b": 2.29, "field along c": -2.09, "mean": 1.2}}, "HSE06": {"equal_mean_free_paths": {"field along a": 2.89, "field along b": 1.5, "field along c": -0.662, "mean": 1.24}, "equal_relaxation_times": {"field along a": 3.58, "field along b": 2.43, "field along c": -2.01, "mean": 1.33}}, "r²SCAN with spin–orbit coupling": {"equal_mean_free_paths": {"field along a": 3.62, "field along b": 1.07, "field along c": -0.832, "mean": 1.29}, "equal_relaxation_times": {"field along a": 4.05, "field along b": 1.47, "field along c": -2.26, "mean": 1.09}}}, "its_mean_for_equal_paths": {"sign": "All 5 methods with a value have it positive, though they share that assumption.", "range_across_methods_1e-10_m3_C": 0.79, "as_percent_of_their_mean_size": 59.0}, "from_that_mean": {"r²SCAN": {"sign": "as of holes", "Hall_density_1e22_per_cm3": 4.9, "Hall_density_per_atom": 1.0, "Hall_mobility_for_each_nm_of_path_cm2_V_s": 0.756}, "PBEsol": {"sign": "as of holes", "Hall_density_1e22_per_cm3": 5.77, "Hall_density_per_atom": 1.18, "Hall_mobility_for_each_nm_of_path_cm2_V_s": 0.67}, "LAK": {"sign": "as of holes", "Hall_density_1e22_per_cm3": 3.34, "Hall_density_per_atom": 0.684, "Hall_mobility_for_each_nm_of_path_cm2_V_s": 1.04}, "HSE06": {"sign": "as of holes", "Hall_density_1e22_per_cm3": 5.03, "Hall_density_per_atom": 1.03, "Hall_mobility_for_each_nm_of_path_cm2_V_s": 0.731}, "r²SCAN with spin–orbit coupling": {"sign": "as of holes", "Hall_density_1e22_per_cm3": 4.85, "Hall_density_per_atom": 0.995, "Hall_mobility_for_each_nm_of_path_cm2_V_s": 0.753}}, "by_band_in_r²SCAN_for_equal_paths": {"about": "The bands near the Fermi level, upwards in energy, but for those with next to no part. Two that a screw axis sticks together on a face of the zone count as one.", "bands": [{"percent_of_the_conductivity": 0.0, "part_of_the_mean_Hall_coefficient_1e-10_m3_C": 0.025}, {"percent_of_the_conductivity": 7.9, "part_of_the_mean_Hall_coefficient_1e-10_m3_C": 1.68}, {"percent_of_the_conductivity": 35.7, "part_of_the_mean_Hall_coefficient_1e-10_m3_C": 1.45}, {"percent_of_the_conductivity": 22.9, "part_of_the_mean_Hall_coefficient_1e-10_m3_C": -0.759}, {"percent_of_the_conductivity": 16.7, "part_of_the_mean_Hall_coefficient_1e-10_m3_C": -0.46}, {"percent_of_the_conductivity": 10.3, "part_of_the_mean_Hall_coefficient_1e-10_m3_C": -0.33}, {"percent_of_the_conductivity": 6.4, "part_of_the_mean_Hall_coefficient_1e-10_m3_C": -0.325}]}, "magnetoresistance": {"about": "The rise of the resistivity in a field, in % and to no finer than 0.001, for equal paths. It depends only on the field times the path. A mean is over fields and currents along x, y and z. These values have no lab check.", "transverse_mean": {"r²SCAN": {"100 T nm": 2.6, "1000 T nm": 67.0}, "PBEsol": {"100 T nm": 2.6, "1000 T nm": 62.0}, "LAK": {"100 T nm": 2.7, "1000 T nm": 69.0}, "HSE06": {"100 T nm": 2.7, "1000 T nm": 67.0}, "r²SCAN with spin–orbit coupling": {"100 T nm": 2.4, "1000 T nm": 65.0}}, "longitudinal_mean": {"r²SCAN": {"100 T nm": 0.94, "1000 T nm": 17.0}, "PBEsol": {"100 T nm": 0.98, "1000 T nm": 16.0}, "LAK": {"100 T nm": 0.98, "1000 T nm": 17.0}, "HSE06": {"100 T nm": 1.0, "1000 T nm": 17.0}, "r²SCAN with spin–orbit coupling": {"100 T nm": 0.81, "1000 T nm": 16.0}}, "in_r²SCAN_at_100_T_nm": {"field along x": {"current along x": 0.5, "current along y": 1.3, "current along z": 5.0}, "field along y": {"current along x": 0.83, "current along y": 0.87, "current along z": 4.5}, "field along z": {"current along x": 1.7, "current along y": 2.4, "current along z": 1.5}}}, "Fermi_surface": {"r²SCAN": {"rho_lambda_1e-16_ohm_m2": {"along a": 12.9, "along b": 15.7, "along c": 27.3, "mean": 16.9}, "mean_speed_1e5_m_s": 4.2, "ballistic_conductance_1e15_S_m2": {"(001)": 0.292, "(100)": 0.517, "(010)": 0.466, "(110)": 0.489, "(101)": 0.516, "(011)": 0.464, "(111)": 0.488}}, "PBEsol": {"rho_lambda_1e-16_ohm_m2": {"along a": 12.4, "along b": 16.2, "along c": 23.0, "mean": 16.1}, "mean_speed_1e5_m_s": 3.94, "ballistic_conductance_1e15_S_m2": {"(001)": 0.329, "(100)": 0.54, "(010)": 0.463, "(110)": 0.499, "(101)": 0.539, "(011)": 0.462, "(111)": 0.498}}, "LAK": {"rho_lambda_1e-16_ohm_m2": {"along a": 14.1, "along b": 15.8, "along c": 30.4, "mean": 17.9}, "mean_speed_1e5_m_s": 4.47, "ballistic_conductance_1e15_S_m2": {"(001)": 0.269, "(100)": 0.479, "(010)": 0.453, "(110)": 0.464, "(101)": 0.477, "(011)": 0.451, "(111)": 0.462}}, "HSE06": {"rho_lambda_1e-16_ohm_m2": {"along a": 12.5, "along b": 16.2, "along c": 28.8, "mean": 17.0}, "mean_speed_1e5_m_s": 5.06, "ballistic_conductance_1e15_S_m2": {"(001)": 0.281, "(100)": 0.529, "(010)": 0.455, "(110)": 0.491, "(101)": 0.527, "(011)": 0.453, "(111)": 0.489}}, "r²SCAN with spin–orbit coupling": {"rho_lambda_1e-16_ohm_m2": {"along a": 13.0, "along b": 15.9, "along c": 27.9, "mean": 17.1}, "mean_speed_1e5_m_s": 4.11, "ballistic_conductance_1e15_S_m2": {"(001)": 0.286, "(100)": 0.512, "(010)": 0.458, "(110)": 0.484, "(101)": 0.511, "(011)": 0.455, "(111)": 0.483}}}, "at_0_K": {"Hall_coefficient_1e-10_m3_C": {"r²SCAN": {"equal_mean_free_paths": {"field along a": 3.88, "field along b": 1.54, "field along c": -0.804, "mean": 1.54}, "equal_relaxation_times": {"field along a": 3.65, "field along b": 1.35, "field along c": -2.43, "mean": 0.856}}}, "largest_change_of_a_component_with_finer_meshes_and_sheets_in_r²SCAN": {"equal_mean_free_paths": {"1e-10_m3_C": 0.014, "percent_of_the_largest_component": 0.4}, "equal_relaxation_times": {"1e-10_m3_C": 0.01, "percent_of_the_largest_component": 0.3}}}, "copper_calculated_likewise": {"Hall_coefficient_at_295_K_1e-10_m3_C": {"with_the_phonons'_scattering": {"r²SCAN": -0.399, "PBEsol": -0.389, "RPBE": -0.477}, "equal_mean_free_paths": {"r²SCAN": -0.357, "PBEsol": -0.358, "LAK": -0.35, "HSE06": -0.375}, "equal_relaxation_times": {"r²SCAN": -0.452, "PBEsol": -0.453, "LAK": -0.444, "HSE06": -0.472}}, "transverse_magnetoresistance_at_100_T_nm_percent": {"r²SCAN": 0.027, "PBEsol": 0.027, "LAK": 0.027, "HSE06": 0.028}}, "structure_in_r²SCAN": {"conventional_cell": {"lengths_A": [4.2679, 4.2919, 24.6317], "angles_deg": [90.0, 90.0, 90.0]}, "primitive_vectors_A": [[-2.134, 2.146, 12.3158], [2.134, -2.146, 12.3158], [2.134, 2.146, -12.3158]], "fractional_sites": [["La", 0.0, 0.0, 0.0], ["La", 0.3527, 0.8527, 0.5], ["La", 0.6473, 0.1473, 0.5], ["Pd", 0.2485, 0.2485, 0.0], ["Pd", 0.7515, 0.7515, 0.0], ["Pd", 0.0986, 0.5986, 0.5], ["Pd", 0.9014, 0.4014, 0.5], ["Si", 0.4512, 0.4512, 0.0], ["Si", 0.5488, 0.5488, 0.0], ["Si", 0.1986, 0.6986, 0.5], ["Si", 0.8014, 0.3014, 0.5]]}, "notes_on_the_results": {"doubts": ["In HSE06 the program warned of a possible lower state, with a gap or unpaired spins, though true metals can get that warning too. None was searched for.", "In r²SCAN its ρλ differs 2.1-fold between directions, so a polycrystal's Hall coefficient can lie far from this mean."]}, "run_times": ["relaxation of the crystal in our DFT code, with no result as it ran out of memory: 209 s on 32 vCPUs (AMD EPYC).", "relaxation of the crystal in our DFT code, with no result as it ran out of memory: 1,200 s on 60 vCPUs (Intel Xeon).", "r²SCAN relaxation of the crystal, with a search for lower electronic states, in our DFT code (11 atoms): 487 s on 32 vCPUs (Intel Xeon).", "r²SCAN Fermi sheets at 295 K, with their orbits in a magnetic field, in our DFT code, in which at least one calculation stopped for want of memory: 332 s on 16 vCPUs (Intel Xeon).", "r²SCAN Fermi sheets at 295 K, with their orbits in a magnetic field, in our DFT code (11 atoms): 199 s on 16 vCPUs (Intel Xeon).", "r²SCAN Fermi sheets at 0 K, with their orbits in a magnetic field, in our DFT code, 2 runs (11 atoms): 160 to 558 s each on 16 vCPUs (Intel Xeon).", "PBEsol Fermi sheets at 295 K, with their orbits in a magnetic field, in our DFT code, in which at least one calculation stopped for want of memory: 365 s on 16 vCPUs (AMD EPYC 9755).", "PBEsol Fermi sheets at 295 K, with their orbits in a magnetic field, in our DFT code (11 atoms): 215 s on 16 vCPUs (Intel Xeon).", "LAK Fermi sheets at 295 K, with their orbits in a magnetic field, in our DFT code, in which at least one calculation stopped for want of memory: 449 s on 16 vCPUs (AMD EPYC 9755).", "LAK Fermi sheets at 295 K, with their orbits in a magnetic field, in our DFT code (11 atoms): 284 s on 16 vCPUs (Intel Xeon).", "HSE06 Fermi sheets at 295 K, with their orbits in a magnetic field, in our DFT code, in which at least one calculation stopped for want of memory: 1,654 s on 16 vCPUs (Intel Xeon).", "HSE06 Fermi sheets at 295 K, with their orbits in a magnetic field, in our DFT code (11 atoms): 199 s on 16 vCPUs (AMD EPYC).", "r²SCAN with spin–orbit coupling Fermi sheets at 295 K, with their orbits in a magnetic field, in our DFT code, in which at least one calculation stopped for want of memory, 2 runs: 361 to 582 s each on 16 vCPUs (AMD EPYC, Intel Xeon).", "r²SCAN with spin–orbit coupling Fermi sheets at 295 K, with their orbits in a magnetic field, in our DFT code (11 atoms): 419 s on 32 vCPUs (Intel Xeon).", "r²SCAN Fermi sheets at 295 K, for the sum over their triangles, in our DFT code (11 atoms): 623 s on 16 vCPUs (AMD EPYC).", "PBEsol Fermi sheets at 295 K, for the sum over their triangles, in our DFT code, 2 runs (11 atoms): 111 to 1,147 s each on 16 vCPUs (AMD EPYC, Intel Xeon).", "LAK Fermi sheets at 295 K, for the sum over their triangles, in our DFT code (11 atoms): 159 s on 16 vCPUs (AMD EPYC).", "HSE06 Fermi sheets at 295 K, for the sum over their triangles, in our DFT code (11 atoms): 460 s on 16 vCPUs (AMD EPYC).", "r²SCAN with spin–orbit coupling Fermi sheets at 295 K, for the sum over their triangles, in our DFT code, in which at least one calculation stopped for want of memory, 2 runs: 505 to 635 s each on 16 vCPUs (AMD EPYC, Intel Xeon).", "r²SCAN with spin–orbit coupling Fermi sheets at 295 K, for the sum over their triangles, in our DFT code, 2 runs (11 atoms): 261 to 2,363 s each on 32 vCPUs (AMD EPYC).", "r²SCAN with spin–orbit coupling Fermi sheets at 295 K, for the sum over their triangles, in our DFT code, in which at least one calculation stopped for want of memory (11 atoms): 420 s on 32 vCPUs (AMD EPYC)."]}